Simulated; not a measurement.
{"formula": "MgSc2Se4", "space_group": "I-42d", "property": "effective masses", "method": {"name": "r²SCAN without spin–orbit coupling or phonons, as the bare bands' conductivity masses, averaged over each edge's carriers at 300 K", "program": "The DFT code and BoltzTraP2 26.3.1", "known_error": "In our tests against HSE06 with spin–orbit coupling, r²SCAN's mean masses were 8% off for the electrons of 12 semiconductors and 13% off for the holes of nine, which were mostly too light."}, "notes": ["A carrier's mass is the harmonic mean over directions.", "The distance to the next band is the least at one k-point, among the states within 0.1 eV of the edge.", "Coordinates of k are in the reciprocal axes of the conventional cell.", "The remaining notes are on the crystal's structure and ground state.", "The gap in r²SCAN is typically 20 to 30% too narrow, by our tests."], "structure": {"cell": {"a": 9.193, "c": 7.863}, "sites": [["Mg", "4a", 0, 0, 0], ["Sc", "8d", 0.2649, 0.25, 0.125], ["Se", "16e", 0.0491, 0.2388, 0.3632]], "relaxed_in": "r²SCAN", "starting_structure": "a calculated one from the Alexandria database"}, "values": {"electron_mass_mₑ": 0.92, "electron_masses_by_direction_mₑ": {"in the ab plane": 1.4, "along c": 0.56}, "electron_density_of_states_mass_mₑ": 2.3, "effective_density_of_conduction_states_at_300_K_per_cm3": 8.5e+19, "conduction_bottom_at": "near k = (0.33, 0, 0)", "distance_to_the_next_conduction_band_eV": 0.11, "hole_mass_mₑ": 0.52, "hole_masses_by_direction_mₑ": {"in the ab plane": 0.74, "along c": 0.33}, "hole_density_of_states_mass_mₑ": 0.52, "effective_density_of_valence_states_at_300_K_per_cm3": 9.4e+18, "valence_top_at": "Γ", "distance_to_the_next_valence_band_eV": 0.25}, "ground_state": {"method": "r²SCAN", "program": "dft", "energy_above_hull_meV_per_atom": 72, "magnetic_order": "none"}, "notes_on_the_results": {"notes": ["The conduction band comes within 0.02 eV of its bottom at Γ too.", "The remaining notes are on the crystal's structure and ground state.", "The crystal lies 72 meV per atom above another structure of this formula, one from the Materials Project in space group Fd-3m."]}, "run_times": {"this_property": ["r²SCAN single point with band energies, 3 runs (14 atoms, 3×3×3 k-mesh): from 12 s (bands at 1 k-point) to 35 s (bands at 40 k-points) on 4 vCPUs (Intel Xeon), summing to 72 s.", "r²SCAN single point with band energies, 4 runs (14 atoms, 3×3×3 k-mesh): from 30 s (bands at 247 k-points) to 59 s (bands at 320 k-points) on 16 vCPUs (Intel Xeon), summing to 3.0 min.", "BoltzTraP2, band interpolation and Boltzmann transport (14 atoms, 8 bands, 425 irreducible k-points): 11 s on 4 vCPUs (AMD EPYC).", "Together these used 54 vCPU-minutes."]}}